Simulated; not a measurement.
{"formula": "Ca3Ag7Ge4", "space_group": "C2/m", "property": "Bader charges", "method": {"name": "r²SCAN, with Bader's analysis of the density", "program": "our DFT code", "known_error": "In our tests on over 100 crystals, our DFT code's and VASP's mean charges of an element differed by 0.01 e in the median, and by about 0.3 e at most, in perchlorates, where our DFT code's match a calculation with all the electrons."}, "notes": ["Sites are numbered by element in the order of the structure's list, and are given only where an element's atoms differ by 0.05 e or more.", "A Bader charge is not an oxidation state: in a salt it's usually smaller, and in an alloy it also counts how the atoms share the space.", "Our own script averages the atoms' charges, and gives any maximum of the density on a bond between two like atoms of a non-metal or metalloid to those atoms.", "Electrons between the atoms, as in an electride, count as an atom's unless the density has a maximum there."], "caution": "The crystal's structure or ground state is in some doubt; see the notes after the results.", "values": {"mean_charges_e": {"Ca": 1.42, "Ag": -0.32, "Ge": -0.5}, "charges_of_unlike_sites_e": {"Ag1": -0.31, "Ag2": -0.36, "Ag3": -0.36, "Ag4": -0.26}, "mean_basin_volumes_Å3": {"Ca": 14.2, "Ag": 21.5, "Ge": 22.7}}, "structure": {"cell": {"a": 16.335, "b": 4.425, "c": 9.615, "beta": 125.17}, "sites": [["Ca", "2a", 0, 0, 0], ["Ca", "4i", 0.3086, 0, 0.3093], ["Ag", "2c", 0, 0, 0.5], ["Ag", "4i", 0.1467, 0, 0.4087], ["Ag", "4i", 0.3161, 0, 0.9724], ["Ag", "4i", 0.4942, 0, 0.714], ["Ge", "4i", 0.1165, 0, 0.8327], ["Ge", "4i", 0.3303, 0, 0.7109]], "relaxed_in": "r²SCAN", "starting_structure": "a calculated one from the Alexandria database"}, "ground_state": {"method": "r²SCAN", "program": "our DFT code", "energy_above_hull_meV_per_atom": 62, "magnetic_order": "none"}, "notes_on_the_results": {"notes": ["The remaining notes are on the crystal's structure and ground state.", "Another structure of this formula, one built by analogy with a form of Ca₃Au₇Ge₄, in space group Imm2, lies 17 meV per atom below the crystal."]}, "run_times": {"this_property": ["Our DFT code, r²SCAN single point with Bader charges (14 atoms, 324 k-points): 28 s on 16 vCPUs (Intel Xeon)."]}}